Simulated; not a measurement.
{"material": "amorphous Si₇₄Mg₁₈B₈ oxynitride with 15% N", "nominal_atomic_percent": {"B": 3.01, "Mg": 6.78, "N": 9.35, "O": 52.99, "Si": 27.86}, "how_its_cells_were_made": "The learned potential PET-MAD-S 1.6 cooled 6 melts of about 97 atoms (starting temperature 4000 to 4500 K) at 110 to 120 K/ps, with its pressure corrected to DFT's, to 45% of their starting temperature, and then to 300 K in a few ps. VASP, in r²SCAN+rVV10 without spin, then relaxed each glass's atoms and volume at 0 K. Springs kept the hot anions from pairing. So fast a quench leaves more disorder than a real glass has, and the composition may really crystallise or unmix.", "cell": "Number 4 of 6. One cell's values scatter about the glass's.", "atoms_in_the_cell": {"B": 3, "Mg": 6, "N": 9, "O": 51, "Si": 27}, "structure": {"method": "A learned potential's quench, last relaxed in r²SCAN+rVV10 by our DFT code.", "cubic_cell_side_angstrom": 10.656, "positions_angstrom": {"B": [[2.26, 8.43, 0.85], [1.96, 6.04, 8.89], [6.15, 2.02, 5.65]], "Mg": [[8.37, 1.89, 0.55], [2.91, 1.51, 2.19], [10.15, 9.57, 0.08], [4.79, 6.44, 8.52], [4.63, 9.22, 2.54], [3.41, 4.11, 3.41]], "N": [[0.5, 6.24, 9.05], [6.69, 1.29, 4.63], [2.71, 8.53, 2.18], [8.09, 10.26, 0.27], [10.38, 0.99, 1.05], [0.25, 10.47, 6.42], [8.2, 1.68, 9.22], [8.76, 6.39, 7.15], [6.62, 5.56, 8.96]], "O": [[9.45, 9.57, 2.35], [1.37, 0.06, 2.92], [4.94, 5.28, 4.6], [3.48, 10.55, 8.82], [0.59, 3.27, 10.63], [4.36, 3.05, 2.08], [1.22, 9.36, 8.89], [1.33, 5.54, 0.95], [3.22, 9.61, 4.49], [2.54, 4.8, 9.11], [4.75, 8.41, 8.54], [7.44, 7.98, 1.42], [4.56, 0.52, 2.82], [5.77, 3.44, 10.52], [2.12, 3.09, 7.1], [3.08, 8.69, 10.47], [8.06, 4.23, 0.45], [7.09, 7.06, 4.93], [0.4, 7.65, 6.76], [1.86, 3.24, 2.35], [6.66, 10.31, 8.57], [2.82, 7.04, 8.66], [9.04, 8.65, 5.54], [2.31, 1.25, 0.19], [9.52, 6.38, 0.64], [4.8, 1.11, 0.21], [9.82, 0.83, 4.02], [4.26, 4.68, 7.29], [3.77, 2.51, 8.95], [6.71, 1.84, 1.85], [0.41, 5.0, 6.65], [5.94, 5.85, 0.84], [5.49, 7.26, 2.99], [7.83, 5.72, 2.59], [0.76, 8.64, 4.35], [0.42, 2.58, 5.35], [2.75, 8.93, 7.03], [2.28, 4.48, 4.86], [5.09, 9.96, 6.41], [9.02, 1.59, 6.58], [9.43, 9.89, 8.75], [0.5, 1.19, 8.97], [6.72, 9.99, 2.71], [8.53, 3.86, 7.82], [4.49, 7.62, 5.48], [4.98, 2.87, 5.44], [6.59, 2.22, 6.97], [6.63, 4.94, 6.38], [6.9, 8.19, 7.18], [0.84, 8.07, 0.55], [10.06, 4.22, 2.13]], "Si": [[5.54, 6.81, 4.59], [6.62, 4.79, 10.41], [0.88, 4.03, 1.4], [5.2, 4.36, 5.97], [1.97, 9.25, 3.48], [6.68, 6.7, 1.98], [8.02, 0.03, 9.33], [0.37, 6.55, 0.07], [6.13, 0.86, 3.18], [3.16, 3.71, 8.11], [0.25, 10.43, 8.16], [10.21, 1.23, 5.58], [7.9, 9.5, 1.7], [5.83, 9.28, 7.7], [1.29, 3.84, 5.9], [5.37, 2.41, 1.03], [8.9, 5.14, 1.51], [3.83, 9.08, 5.9], [10.4, 0.29, 2.61], [8.01, 7.6, 6.19], [0.72, 1.66, 10.52], [2.93, 8.91, 8.74], [3.6, 1.13, 9.77], [7.63, 5.18, 7.67], [10.65, 8.86, 5.77], [8.07, 2.3, 7.68], [10.46, 6.29, 7.42]]}}, "density": {"method": "The volume that VASP's r²SCAN+rVV10 gave after the learned potential's quench.", "known_error": "It was 4% from the measured density (root mean square) in 45 oxide glasses and dense films.", "g_per_cm3": 2.58}, "thermal_conductivity": {"method": "Calculated by the harmonic theory of Allen and Feldman, in r²SCAN+rVV10 without spin, by our plane-wave PAW DFT code. That relaxed the cell's atoms again at its volume, to 0.003 eV/Å, and found its force constants by perturbation theory, at 500 eV and Γ. They were interpolated to 4×4×4 wavevectors, with the long-ranged forces of the Born charges. A mode's diffusivity sums its couplings to the others by the heat flux, and we gave that sum's delta function a Gaussian's standard deviation of 1.6 meV, which is four spacings of the lower half of the modes. The modes have Bose–Einstein statistics, and the structure is frozen at every temperature. Anharmonicity, the long free paths of sound waves, any electrons' heat and a film's interfaces are left out.", "known_error": "It usually reads low, and it failed its check on films. For about 55 bulk oxide glasses at room temperature, it gave a median 0.8 of the measured value, and 0.65 to 1.1 for eight in ten. About a quarter of those were measured as diffusivities, which we multiplied by our own heat capacities. For 19 oxide and nitride films the median was 0.8 too, but that range was 0.5 to 1.6, and it predicted the changes between one laboratory's films no better than assuming none. In–Zn and In–Ga–Zn oxides read 0.45 to 0.75, and no oxide of Hf or Zr could be checked. Other temperatures are nearly unchecked, and the cold values can be much lower still, as Si₃N₄'s was at 100 K.", "at_300_k_w_per_m_k": 1.03, "along_x_y_and_z_at_300_k_w_per_m_k": [1.08, 0.97, 1.04], "by_temperature_w_per_m_k": {"100 K": 0.469, "150 K": 0.681, "200 K": 0.834, "250 K": 0.946, "300 K": 1.03, "400 K": 1.14, "500 K": 1.22, "600 K": 1.26}}, "dielectric_response": {"method": "Perturbation theory in r²SCAN+rVV10 by our DFT code, on a shifted 2×2×2 mesh, with the ions' part from the harmonic modes at Γ. One soft mode can dominate that part in a cell.", "known_error": "These weren't themselves checked against measurements. In 356 oxide cells both constants were a median 2% above those of a method in VASP, whose static constant erred by about 25% against measured oxides. That one was 1.6 to 1.8 times too high for five of nine films with much La or Zr, and only 0.4 to 0.6 of the four highest measured constants, those of Nb₂O₅, SrTa₂O₆, LaLuO₃ and a bismuth borate.", "electronic_dielectric_constant": 2.59, "static_dielectric_constant": 6.34, "mean_born_charges_e": {"B": 2.09, "Mg": 2.06, "N": -2.01, "O": -1.73, "Si": 3.25}}, "run_times": ["r²SCAN+rVV10 relaxation, perturbation theory with a field and Allen–Feldman sums in our DFT code (96 atoms): 442 s on 16 vCPUs (AMD EPYC)."]}